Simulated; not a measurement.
{"formula": "CeP2", "space_group": "Cc", "property": "a calculation that gave no result", "of": {"calculation": "an absorption spectrum", "settings": {"gap": "HSE06", "wavelength": 589, "thickness": 500}}, "method": {"name": "an absorption spectrum, for the crystal as relaxed in r²SCAN", "program": "dft"}, "notes": ["The remaining notes are on the crystal's structure and ground state.", "r²SCAN leaves the 4f electron of trivalent Ce at the Fermi level, which can make an insulator a metal. A partly filled 4f shell has several states in r²SCAN, and a calculation can end in one that is up to 0.1 eV per atom above the lowest.", "In our tests on intermetallic compounds and pnictides of trivalent Ce, HSE06 closed so narrow a gap in about half, and widened it in most others. So the gap in r²SCAN can be too wide as well as too narrow, and the crystal may be a metal.", "r²SCAN can choose the wrong magnetic order, or give one to a crystal that really has none."], "caution": "The crystal's structure or ground state is in some doubt; see the notes after the results.", "structure": {"cell": {"a": 12.41, "b": 13.841, "c": 8.743, "beta": 134.76}, "sites": [["Ce", "4a", 0, 0.0417, 0], ["Ce", "4a", 0.0724, 0.2731, 0.2998], ["Ce", "4a", 0.2776, 0.3084, 0.9049], ["Ce", "4a", 0.395, 0.0388, 0.1986], ["P", "4a", 0.0985, 0.1216, 0.7922], ["P", "4a", 0.1897, 0.3715, 0.1393], ["P", "4a", 0.2095, 0.4667, 0.3726], ["P", "4a", 0.2162, 0.1277, 0.6858], ["P", "4a", 0.2906, 0.1301, 0.3876], ["P", "4a", 0.3624, 0.255, 0.3196], ["P", "4a", 0.3639, 0.3841, 0.6738], ["P", "4a", 0.4633, 0.1323, 0.9738]], "relaxed_in": "r²SCAN", "starting_structure": "a calculated one from the Materials Project"}, "ground_state": {"method": "r²SCAN", "program": "dft", "energy_above_hull_meV_per_atom": 0, "magnetic_order": "ferromagnetic", "kind_of_order_is_decided_in_this_method": false}, "notes_on_the_results": {"notes": ["The electrons settled in another state when the spectrum was calculated.", "The remaining notes are on the crystal's structure and ground state.", "The magnetic order is undecided, since the lowest states are too close to rank with confidence."]}, "run_times": {"this_calculation": ["r²SCAN single point with independent-particle optics, with its SCF unconverged, 4 runs (24 atoms, 180 k-points, spin-polarised): from 18 min (1 k-point for the optics, 126 empty bands) to 32 min (196 empty bands) on 16 vCPUs (AMD EPYC), summing to 96 min.", "r²SCAN single point with independent-particle optics (24 atoms, 180 k-points, 1 k-point for the optics, 126 empty bands, spin-polarised): 30 min on 32 vCPUs (Intel Xeon).", "Together these used 42 vCPU-hours."]}}